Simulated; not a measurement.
{"material": "amorphous SiO₂/largely crystalline HfO₂ with an oxide layer of 75% Zr and 25% Pr", "family": "dipole layers between amorphous silica and largely crystalline hafnia", "design": {"dopant": "Pr", "codopant": "Zr", "share": 75}, "added_cations_1e14_per_cm2": {"Pr": 1.81, "Zr": 5.44}, "method": "Learned potentials made this structure. NEP89 quenched the two films, and PET-MAD relaxed them, and then, with every mass set to 25 u, melted the middle of the stack at 5000 K, held it at 3200 K for 4.5 ps, cooled it to 1400 K in 9 ps and then to 100 K, and relaxed it. r²SCAN in our DFT code at 500 eV (PAW, Γ point, dipole correction) then relaxed it for up to 12 steps, towards 0.12 eV/Å. Atoms tagged 0 stayed where the potentials put them, and those tagged 2 moved as one body. The undoped stacks' and crystalline oxides' values were calculated beforehand in our DFT code, with the same PAW files. A threshold shift is the vacuum step of a blank, which is the same stack with a layer of HfO₂, less this stack's. The learned potential is poor for open 4f shells, so it melted La in place of Pr, and only the DFT relaxation tells the two apart. There Pr is trivalent, with its 4f electrons held in the core, so their levels are left out of the gap.", "check_against_measurements": "This method missed its check: for six elements, differences between mean shifts were 0.32 V off, where 0.25 was allowed and predicting no change gives 0.44. That supports a large change's direction, and not its size. The other quantities are unchecked. No measured shift was compared for Pr. No measured shift was compared for Zr.", "limits": "There is no silicon channel, gate metal or fixed charge, and the layer was put at the interface by hand. The potentials have no explicit long-range electrostatics. PET-MAD's energies favour large dipoles more than r²SCAN's do, so it probably exaggerates differences between layers. The slab's free faces can set its gap. The melt's height is fixed by an assumed volume for each oxide, which the added thickness mostly repeats.", "note": "This is one small glass. Its step scatters from glass to glass by 0.6 to 1.2 V, depending on the layer, so only the mean of many is a prediction. A state's shares are as our DFT code divides it among the atoms, and another division would give other shares.", "caution": "Some of these results are doubtful; see the notes after them.", "zero_of_the_shifts": "The blank only adds HfO₂ to HfO₂, which should shift nothing, yet its vacuum step lies 0.26 ± 0.05 V from that of the stack with no layer, for an unknown cause. So the zero of these shifts is unsure by about that much, and those from the blank were mostly more negative than the measured ones.", "threshold_shift_of_all_cells_V": {"mean": -0.261, "standard_error": 0.068, "cells": 128, "mean_from_the_stack_with_no_layer": 0.004}, "r2SCAN": {"vacuum_step_hafnia_less_silica_eV": -1.267, "slab_gap_eV": 4.154, "highest_filled_state_shares": {"Si": 0.0, "O": 0.95, "Hf": 0.02, "Zr": 0.01, "Pr": 0.01}, "lowest_empty_state_shares": {"Si": 0.0, "O": 0.4, "Hf": 0.59, "Zr": 0.02, "Pr": 0.0}, "threshold_shift_V": -0.259, "largest_force_left_eV_per_angstrom": 0.118, "dopants": {"Pr": {"effective_coordination_number": 4.91, "oxygen_bond_angstrom": 2.379, "share_of_its_oxygens_on_Si": 0.45, "share_of_its_oxygens_on_Hf": 0.55}, "Zr": {"effective_coordination_number": 5.24, "oxygen_bond_angstrom": 2.075, "share_of_its_oxygens_on_Si": 0.34, "share_of_its_oxygens_on_Hf": 0.69}}, "Si_O_Si_bridges": 42, "oxygens_on_one_Si": 12, "O_O_bonds": 0}, "structure_from_the_learned_potentials": {"cell_angstrom": [10.5, 10.5, 30.0], "elements": "Si Si O O Si O Si O Si Si O O O O O O Si O O Si O O Si O O O O O Si O O O O Si O O Si Si O O Si O Si Si O O Si Si O O O O O O Si O O O O O O O Si O O Si O Si Si O O Si O O O Hf Hf O Hf Hf O Hf Hf O O O O O O Hf O O O O O O O O O Hf Hf O O O Hf Hf O O O Hf O O O O Hf O Hf O O Hf Hf O Hf Hf Hf Hf O O O O O Hf O Hf O O O O O Hf O O O Hf O O O O O O Zr O O O O Zr O O O Zr O Zr Zr Pr Pr O Zr", "tags": "10101111000111100010000110110000000110011110001110101001110001100001000111221222111212212211122122212112111212222121112212112121112222112121112211111111111111111111111", "positions_angstrom": [[1.85, 4.119, 13.823], [3.743, 7.962, 6.488], [9.083, 8.724, 16.387], [6.683, 7.696, 8.383], [5.064, 6.526, 18.022], [1.148, 7.741, 9.861], [1.155, 1.433, 12.7], [2.726, 5.627, 9.553], [7.82, 4.75, 7.541], [2.595, 2.684, 7.818], [5.491, 1.182, 6.654], [5.222, 0.143, 13.335], [7.178, 8.986, 12.699], [7.332, 6.609, 15.521], [0.537, 10.205, 9.749], [7.615, 5.301, 9.06], [2.109, 6.927, 8.798], [10.08, 1.79, 8.654], [6.674, 7.089, 10.76], [6.416, 6.373, 9.268], [4.412, 10.348, 8.616], [3.906, 3.559, 8.137], [4.159, 0.345, 7.08], [0.494, 0.056, 13.141], [6.62, 9.687, 10.25], [9.396, 4.462, 7.378], [2.954, 4.192, 12.634], [4.999, 2.547, 12.647], [6.806, 7.455, 6.771], [1.114, 6.364, 7.666], [6.284, 1.548, 9.151], [2.072, 2.208, 9.254], [2.573, 7.153, 5.636], [4.028, 4.717, 9.258], [5.128, 5.672, 8.605], [0.557, 1.844, 11.245], [10.317, 8.722, 9.764], [6.64, 1.864, 7.585], [7.368, 5.939, 6.516], [4.641, 4.216, 10.671], [4.298, 1.075, 12.397], [10.176, 5.892, 15.771], [0.266, 6.607, 14.421], [9.496, 8.738, 6.843], [3.752, 9.564, 6.188], [1.523, 3.654, 7.144], [4.513, 4.099, 12.28], [0.719, 1.344, 9.725], [9.063, 0.499, 15.032], [0.493, 5.216, 5.448], [6.68, 6.705, 18.206], [6.892, 3.44, 7.308], [2.755, 1.12, 12.692], [9.544, 8.254, 8.404], [1.056, 6.641, 6.074], [0.886, 5.388, 13.554], [9.713, 7.618, 13.74], [4.523, 0.652, 10.899], [3.296, 7.754, 8.052], [2.926, 1.389, 6.927], [8.011, 1.134, 7.188], [1.373, 7.704, 14.917], [6.082, 9.329, 13.904], [10.473, 7.84, 5.891], [5.292, 7.533, 6.156], [9.605, 1.288, 7.16], [10.063, 10.273, 6.778], [5.522, 0.242, 9.727], [0.107, 3.94, 6.44], [7.954, 8.522, 6.301], [10.096, 2.412, 6.052], [7.41, 8.545, 11.126], [0.068, 9.216, 20.877], [3.241, 5.284, 20.539], [1.794, 3.945, 22.735], [8.513, 0.444, 24.117], [6.819, 3.708, 17.546], [4.512, 7.449, 22.541], [3.267, 0.446, 24.126], [5.928, 2.195, 23.016], [4.769, 4.96, 18.349], [8.241, 0.04, 16.759], [0.038, 4.506, 17.279], [9.764, 3.948, 22.53], [0.681, 2.178, 20.955], [9.763, 0.447, 22.534], [4.563, 2.199, 24.493], [2.994, 9.239, 21.208], [4.512, 0.45, 22.539], [0.68, 5.696, 23.016], [1.49, 0.429, 19.232], [1.729, 7.614, 19.434], [5.168, 2.629, 18.292], [9.761, 7.447, 22.531], [1.793, 7.448, 22.736], [4.556, 0.329, 19.484], [9.811, 2.198, 24.491], [7.371, 9.197, 24.54], [7.37, 5.692, 24.546], [4.749, 0.629, 17.383], [5.927, 9.196, 23.018], [4.431, 6.752, 16.561], [4.559, 7.55, 19.168], [2.12, 2.196, 24.552], [6.546, 0.537, 20.118], [10.121, 0.56, 20.23], [5.828, 5.758, 20.94], [2.121, 9.196, 24.551], [7.044, 3.914, 19.568], [3.265, 7.446, 24.128], [7.042, 0.446, 22.725], [4.513, 3.953, 22.541], [1.792, 0.446, 22.738], [8.35, 1.602, 20.374], [0.68, 2.196, 23.02], [5.781, 2.184, 20.994], [3.232, 7.362, 20.661], [8.546, 5.948, 20.609], [9.812, 9.192, 24.491], [8.516, 7.442, 24.117], [8.736, 3.91, 20.567], [7.369, 2.193, 24.54], [4.922, 3.929, 20.253], [10.28, 7.296, 20.09], [0.679, 9.195, 23.019], [1.686, 4.027, 20.107], [7.043, 3.946, 22.726], [3.748, 9.572, 16.987], [2.008, 4.342, 18.099], [0.223, 2.709, 16.541], [7.039, 7.444, 22.733], [3.265, 3.946, 24.127], [9.811, 5.693, 24.488], [8.516, 3.943, 24.116], [6.622, 10.057, 15.275], [2.891, 1.78, 17.391], [4.562, 5.697, 24.503], [8.494, 4.762, 17.319], [2.119, 5.696, 24.547], [7.023, 7.274, 20.229], [5.668, 4.283, 15.954], [8.568, 8.083, 19.167], [4.564, 9.198, 24.497], [5.925, 5.694, 23.024], [4.75, 1.86, 15.738], [10.335, 6.487, 18.198], [3.218, 2.72, 20.366], [9.047, 8.609, 10.828], [0.663, 5.624, 20.961], [6.449, 9.157, 20.883], [0.999, 1.067, 17.268], [7.506, 2.1, 16.639], [1.008, 2.735, 13.658], [5.187, 8.03, 14.107], [9.638, 0.493, 18.206], [10.288, 9.407, 14.582], [1.062, 10.008, 16.109], [6.676, 0.053, 18.154], [10.172, 3.813, 19.241], [2.986, 0.594, 20.608], [2.62, 4.194, 15.259], [5.624, 6.216, 14.862], [8.578, 6.937, 17.157], [2.225, 8.047, 17.032], [6.57, 2.054, 14.556], [5.47, 5.021, 13.17], [3.717, 3.543, 16.858]]}, "structure_after_r2SCAN": {"cell_angstrom": [10.5, 10.5, 30.0], "elements": "Si Si O O Si O Si O Si Si O O O O O O Si O O Si O O Si O O O O O Si O O O O Si O O Si Si O O Si O Si Si O O Si Si O O O O O O Si O O O O O O O Si O O Si O Si Si O O Si O O O Hf Hf O Hf Hf O Hf Hf O O O O O O Hf O O O O O O O O O Hf Hf O O O Hf Hf O O O Hf O O O O Hf O Hf O O Hf Hf O Hf Hf Hf Hf O O O O O Hf O Hf O O O O O Hf O O O Hf O O O O O O Zr O O O O Zr O O O Zr O Zr Zr Pr Pr O Zr", "tags": "10101111000111100010000110110000000110011110001110101001110001100001000111221222111212212211122122212112111212222121112212112121112222112121112211111111111111111111111", "positions_angstrom": [[1.716, 3.95, 13.781], [3.743, 7.962, 6.488], [8.879, 8.483, 16.342], [6.683, 7.696, 8.383], [4.819, 6.246, 17.994], [1.142, 7.73, 9.861], [1.067, 1.251, 12.701], [2.731, 5.631, 9.551], [7.82, 4.75, 7.541], [2.595, 2.684, 7.818], [5.491, 1.182, 6.654], [5.139, 0.009, 13.292], [7.121, 8.91, 12.716], [7.116, 6.405, 15.493], [0.541, 10.182, 9.704], [7.615, 5.301, 9.06], [2.109, 6.927, 8.798], [10.08, 1.79, 8.654], [6.659, 7.077, 10.755], [6.416, 6.373, 9.268], [4.412, 10.348, 8.616], [3.906, 3.559, 8.137], [4.159, 0.345, 7.08], [0.385, -0.115, 13.149], [6.598, 9.686, 10.276], [9.396, 4.462, 7.378], [2.809, 4.033, 12.577], [4.888, 2.452, 12.7], [6.806, 7.455, 6.771], [1.114, 6.364, 7.666], [6.284, 1.548, 9.151], [2.072, 2.208, 9.254], [2.573, 7.153, 5.636], [4.028, 4.717, 9.258], [5.128, 5.672, 8.605], [0.515, 1.746, 11.246], [10.311, 8.709, 9.767], [6.64, 1.864, 7.585], [7.368, 5.939, 6.516], [4.582, 4.14, 10.665], [4.213, 0.976, 12.395], [9.912, 5.601, 15.688], [0.061, 6.369, 14.398], [9.496, 8.738, 6.843], [3.752, 9.564, 6.188], [1.523, 3.654, 7.144], [4.38, 3.98, 12.264], [0.723, 1.321, 9.713], [8.875, 0.267, 14.994], [0.493, 5.216, 5.448], [6.434, 6.405, 18.173], [6.892, 3.44, 7.308], [2.667, 0.936, 12.67], [9.544, 8.254, 8.404], [1.056, 6.641, 6.074], [0.71, 5.183, 13.5], [9.561, 7.417, 13.684], [4.493, 0.675, 10.877], [3.296, 7.754, 8.052], [2.926, 1.389, 6.927], [8.011, 1.134, 7.188], [1.157, 7.428, 14.97], [5.964, 9.182, 13.878], [10.473, 7.84, 5.891], [5.292, 7.533, 6.156], [9.605, 1.288, 7.16], [10.063, 10.273, 6.778], [5.514, 0.246, 9.734], [0.107, 3.94, 6.44], [7.954, 8.522, 6.301], [10.096, 2.412, 6.052], [7.391, 8.526, 11.134], [-0.164, 8.906, 20.832], [3.003, 4.976, 20.522], [1.551, 3.637, 22.698], [8.271, 0.136, 24.08], [6.626, 3.471, 17.517], [4.269, 7.142, 22.504], [3.024, 0.138, 24.089], [5.685, 1.887, 22.979], [4.515, 4.683, 18.315], [8.066, -0.19, 16.739], [-0.167, 4.243, 17.228], [9.522, 3.64, 22.494], [0.397, 1.919, 20.921], [9.521, 0.139, 22.498], [4.32, 1.891, 24.456], [2.759, 8.927, 21.192], [4.27, 0.142, 22.502], [0.438, 5.388, 22.98], [1.301, 0.171, 19.23], [1.517, 7.32, 19.398], [4.981, 2.368, 18.24], [9.519, 7.139, 22.495], [1.55, 7.14, 22.7], [4.358, 0.034, 19.405], [9.568, 1.89, 24.454], [7.128, 8.889, 24.504], [7.128, 5.384, 24.509], [4.58, 0.364, 17.297], [5.685, 8.888, 22.982], [4.167, 6.495, 16.54], [4.295, 7.269, 19.128], [1.878, 1.888, 24.515], [6.334, 0.232, 20.071], [9.921, 0.262, 20.197], [5.588, 5.461, 20.899], [1.879, 8.889, 24.514], [6.827, 3.632, 19.546], [3.023, 7.138, 24.091], [6.8, 0.138, 22.688], [4.27, 3.645, 22.504], [1.55, 0.138, 22.701], [8.129, 1.291, 20.324], [0.437, 1.888, 22.983], [5.544, 1.871, 20.95], [3.01, 7.049, 20.635], [8.332, 5.642, 20.568], [9.569, 8.884, 24.454], [8.274, 7.134, 24.081], [8.52, 3.596, 20.528], [7.127, 1.886, 24.503], [4.688, 3.62, 20.207], [10.062, 6.993, 20.028], [0.436, 8.887, 22.983], [1.455, 3.726, 20.063], [6.8, 3.638, 22.689], [3.612, 9.311, 16.895], [1.789, 4.046, 18.064], [-0.002, 2.44, 16.513], [6.797, 7.136, 22.696], [3.023, 3.638, 24.09], [9.569, 5.385, 24.451], [8.273, 3.635, 24.079], [6.43, 9.898, 15.282], [2.713, 1.511, 17.335], [4.32, 5.389, 24.466], [8.294, 4.537, 17.311], [1.877, 5.389, 24.51], [6.808, 6.962, 20.198], [5.507, 4.064, 15.916], [8.339, 7.776, 19.128], [4.322, 8.89, 24.46], [5.683, 5.386, 22.987], [4.56, 1.649, 15.69], [10.158, 6.248, 18.112], [2.976, 2.414, 20.309], [9.027, 8.612, 10.825], [0.435, 5.332, 20.921], [6.222, 8.852, 20.845], [0.823, 0.825, 17.256], [7.346, 1.864, 16.658], [0.906, 2.542, 13.667], [5.074, 7.878, 14.05], [9.468, 0.224, 18.182], [10.126, 9.189, 14.567], [0.871, 9.739, 16.134], [6.502, -0.215, 18.114], [9.94, 3.554, 19.182], [2.834, 0.277, 20.573], [2.468, 4.047, 15.22], [5.398, 6.044, 14.852], [8.364, 6.685, 17.113], [2.035, 7.802, 17.065], [6.467, 1.825, 14.55], [5.287, 4.951, 13.138], [3.538, 3.278, 16.8]]}, "notes_on_the_results": {"known_limit": "Where our DFT code holds a lanthanide's 4f shell in the core, it uses pslibrary's PAW files with an added f projector. That projector was set by agreement with VASP, so a repeat in VASP isn't wholly independent. "}, "run_times": ["melt and quench of 2 cells with the learned potential PET-MAD, 64 runs (167 atoms): 2,138 to 7,939 s each on 4 vCPUs (AMD EPYC, Intel Xeon).", "r²SCAN relaxation in our DFT code, 128 runs (167 atoms): 136 to 1,283 s each on 16 vCPUs (AMD EPYC, Intel Xeon).", "HSE06 single point in our DFT code, 4 runs (167 atoms): 531 to 1,352 s each on 16 vCPUs (AMD EPYC, Intel Xeon)."]}